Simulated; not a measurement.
{"formula": "LaF3", "space_group": "P6_3/mmc", "property": "surface energy and band edges", "of": {"face": "(1 0 -1 1)", "termination": "F, with 2 F at 0.53 Å beneath it as cut"}, "method": {"name": "r²SCAN on a slab, with HSE06 for the band edges that are marked so", "program": "dft", "known_error": "In our tests on ten faces, ionisation energies were on average 0.4 eV off in HSE06 and 0.8 in r²SCAN, and up to 1.1 and 1.7 too low (MgO), and seven faces' affinities 0.3 and 0.4 eV off on average, and up to 0.9 and 1.2; the surface energy is untested."}, "notes": ["The cut breaks 23.5 La–F (2.40 to 2.71 Å) bonds per nm², for the two new faces together.", "The slab is bare and stoichiometric. A learned potential (PET-OMat) chose its cut and starting positions, from which r²SCAN relaxed it, with its middle held. A reconstruction may have been missed.", "The remaining notes are on the crystal's structure and ground state.", "A real form can lie above another if it is made at high pressure or temperature. DFT can also misrank two forms, as r²SCAN puts rutile above anatase, and hcp Co above bcc.", "The gap of a halide in r²SCAN is typically 25 to 35% too narrow, by our tests."], "caution": "Some of these results are doubtful; see the notes after them.", "values": {"surface_energy_J_per_m2": 0.71, "ionisation_energy_eV": 8.65, "electron_affinity_eV": 1.89, "ionisation_energy_hse06_eV": 9.67, "electron_affinity_hse06_eV": 0.21, "gap_at_face_eV": 6.76, "tensile_surface_stress_averaged_over_directions_N_per_m": 1.1, "outer_atoms_move_out_from_slab_middle_A": {"F": -0.27}}, "measured": ["Measured on LaF3 (P-3c1): ionisation energy 11.7 eV (film, ultraviolet photoemission threshold)."], "structure": {"cell": {"a": 4.159, "c": 7.341}, "sites": [["La", "2c", "1/3", "2/3", 0.25], ["F", "2b", 0, 0, 0.25], ["F", "4f", "1/3", "2/3", 0.58]], "relaxed_in": "r²SCAN", "starting_structure": "a calculated one from the Materials Project", "slab": {"atoms": 48, "thickness_A": 19.4, "surface_cell": {"a": 4.16, "b": 8.44, "gamma": 75.7}}}, "ground_state": {"method": "r²SCAN", "program": "dft", "energy_above_hull_meV_per_atom": 19, "magnetic_order": "none"}, "notes_on_the_results": {"notes": ["The gap is wider than any in our tests, so the band edges may be off by more than in those.", "The surface stress isn't converged with thickness: a thinner slab gives 0.9 N/m.", "The remaining notes are on the crystal's structure and ground state.", "The crystal lies 19 meV per atom above another structure of this formula, a measured one (COD 9017319) in space group P-3c1."]}, "run_times": {"this_property": ["The learned potential PET-OMat, first guess at the structure, which DFT may not use (8 atoms): 10 s on 4 vCPUs (AMD EPYC).", "The learned potential PET-OMat, screening and relaxations of candidate slabs, 3 runs (at most 128 atoms): from 74 s (1 face) to 6.9 min (13 faces) on 16 vCPUs, summing to 9.8 min.", "r²SCAN relaxation in a fixed cell, 6 runs (cell with vacuum): from 12 s (24 atoms, 12 k-points, 5 steps) to 39 s (48 atoms, 12 k-points, 7 steps) on 16 vCPUs (AMD EPYC), summing to 2.3 min.", "r²SCAN single point, 3 runs (15 k-points, cell with vacuum): from 11 s to 20 s (both of those: 48 atoms) on 16 vCPUs (AMD EPYC), summing to 48 s.", "r²SCAN single point, 9 runs: from 6 s (8 atoms, 105 k-points) to 28 s (32 atoms, 15 k-points, cell with vacuum) on 4 vCPUs (AMD EPYC), summing to 2.2 min.", "r²SCAN single point with band energies, 3 runs (15 k-points, cell with vacuum): from 20 s (40 atoms, bands at 26 k-points) to 54 s (48 atoms, bands at 35 k-points) on 16 vCPUs (AMD EPYC), summing to 1.9 min.", "r²SCAN single point with band energies (8 atoms, 75 k-points, bands at 1 k-point): 5 s on 4 vCPUs (AMD EPYC).", "HSE06 single point with band energies (8 atoms, 75 k-points, bands at 1 k-point): 8 s on 16 vCPUs (AMD EPYC).", "HSE06 single point, 3 runs (cell with vacuum): from 18 s (24 atoms, 6 k-points) to 36 s (32 atoms, 9 k-points) on 16 vCPUs (AMD EPYC), summing to 86 s.", "Together these used 4.6 vCPU-hours.", "These runs were for 3 cuts of its faces together."]}}